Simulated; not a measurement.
{"formula": "Ti5GeSb2", "space_group": "I4/mcm", "property": "shifts of the vibrations at Γ with pressure", "method": {"name": "harmonic modes at Γ, from force constants by perturbation theory in r²SCAN, in cells with 2% less and more volume, with the shape and atoms relaxed", "program": "The DFT code, with our own scripts for the modes and their slopes", "known_error": "In our only test on a metal, Sb, the slope was nearly twice the measured one, while in 14 insulators without moments, half of 62 measured slopes, all under 10 cm⁻¹ per GPa, were met within 0.4."}, "notes": ["A Grüneisen parameter is −d ln ν/d ln V, and a slope is that times the frequency over the bulk modulus, both at zero pressure and 0 K.", "In our tests, two codes' Grüneisen parameters differed by up to 0.15 for lines above 170 cm⁻¹, and mostly by up to 0.4 for those from 90 to 150, and none under 90 was compared. For a line near 90 cm⁻¹ that pressure softens fast, they were −5.9 and −4.4.", "In our tests on 20 non-magnetic metals in r²SCAN, 1.5 times the k-points along each axis changed the highest line's Grüneisen parameter by 3% or less in 18, and by 10 and 14% in the other two.", "The k-points can move a metal's low modes far: in our tests a denser mesh raised one by half in one metal, and made a large imaginary one real in another.", "The values leave out spin–orbit coupling."], "caution": "Some of these results are doubtful; see the notes after them.", "values": {"highest_mode_slope_cm-1_per_GPa": 3.9, "highest_mode_gruneisen_parameter": 1.47, "least_gruneisen_parameter_of_modes_from_50_cm-1": 0.9, "modes": [{"frequency_cm-1": 77, "symmetry": "Eg", "allowed_in": "Raman", "gruneisen_parameter": 0.9, "slope_cm-1_per_GPa": 0.6, "kinetic_energy_and_motion": "Sb 64%, Ti 31%"}, {"frequency_cm-1": 95, "symmetry": "B1g", "allowed_in": "Raman", "gruneisen_parameter": 1.0, "slope_cm-1_per_GPa": 0.7, "kinetic_energy_and_motion": "Sb 74%, Ti 26%"}, {"frequency_cm-1": 103, "symmetry": "Eu", "allowed_in": "infrared", "gruneisen_parameter": 1.7, "slope_cm-1_per_GPa": 1.4, "kinetic_energy_and_motion": "Ti 41%, Sb 33%, Ge 27%"}, {"frequency_cm-1": 105, "symmetry": "B1u", "allowed_in": "neither Raman nor infrared", "gruneisen_parameter": 1.5, "slope_cm-1_per_GPa": 1.2, "kinetic_energy_and_motion": "Sb 92%"}, {"frequency_cm-1": 122, "symmetry": "A2u", "allowed_in": "infrared", "gruneisen_parameter": 2.4, "slope_cm-1_per_GPa": 2.2, "kinetic_energy_and_motion": "Sb 41%, Ge 37%, Ti 23%"}, {"frequency_cm-1": 148, "symmetry": "Eu", "allowed_in": "infrared", "gruneisen_parameter": 1.4, "slope_cm-1_per_GPa": 1.6, "kinetic_energy_and_motion": "Sb 66%, Ti 22%"}, {"frequency_cm-1": 148, "symmetry": "A1g", "allowed_in": "Raman", "gruneisen_parameter": 1.2, "slope_cm-1_per_GPa": 1.4, "kinetic_energy_and_motion": "Sb 76%, Ti 24%"}, {"frequency_cm-1": 154, "symmetry": "A2g", "allowed_in": "neither Raman nor infrared", "gruneisen_parameter": 1.5, "slope_cm-1_per_GPa": 1.8, "kinetic_energy_and_motion": "Sb 77%, Ti 19%"}, {"frequency_cm-1": 155, "symmetry": "Eg", "allowed_in": "Raman", "gruneisen_parameter": 2.2, "slope_cm-1_per_GPa": 2.6, "kinetic_energy_and_motion": "Ge 45%, Ti 34%, Sb 21%"}, {"frequency_cm-1": 164, "symmetry": "A2g", "allowed_in": "neither Raman nor infrared", "gruneisen_parameter": 1.9, "slope_cm-1_per_GPa": 2.4, "kinetic_energy_and_motion": "Ti 57%, Ge 26%, Sb 17%; stretches Ge–Ge"}, {"frequency_cm-1": 165, "symmetry": "B2g", "allowed_in": "Raman", "gruneisen_parameter": 1.2, "slope_cm-1_per_GPa": 1.6, "kinetic_energy_and_motion": "Sb 85%"}, {"frequency_cm-1": 169, "symmetry": "Eg", "allowed_in": "Raman", "gruneisen_parameter": 1.8, "slope_cm-1_per_GPa": 2.4, "kinetic_energy_and_motion": "Ti 95%"}, {"frequency_cm-1": 176, "symmetry": "B2u", "allowed_in": "neither Raman nor infrared", "gruneisen_parameter": 1.96, "slope_cm-1_per_GPa": 2.7, "kinetic_energy_and_motion": "Ti 100%"}, {"frequency_cm-1": 186, "symmetry": "A2u", "allowed_in": "infrared", "gruneisen_parameter": 1.73, "slope_cm-1_per_GPa": 2.5, "kinetic_energy_and_motion": "Ge 46%, Ti 45%; stretches Ti–Ge"}, {"frequency_cm-1": 195, "symmetry": "A1u", "allowed_in": "neither Raman nor infrared", "gruneisen_parameter": 2.6, "slope_cm-1_per_GPa": 4.0, "kinetic_energy_and_motion": "Ti 100%"}, {"frequency_cm-1": 204, "symmetry": "B1u", "allowed_in": "neither Raman nor infrared", "gruneisen_parameter": 2.65, "slope_cm-1_per_GPa": 4.2, "kinetic_energy_and_motion": "Ti 92%"}, {"frequency_cm-1": 207, "symmetry": "A2u", "allowed_in": "infrared", "gruneisen_parameter": 1.14, "slope_cm-1_per_GPa": 1.8, "kinetic_energy_and_motion": "Ti 89%"}, {"frequency_cm-1": 209, "symmetry": "B2g", "allowed_in": "Raman", "gruneisen_parameter": 1.65, "slope_cm-1_per_GPa": 2.7, "kinetic_energy_and_motion": "Ti 98%; stretches Ti–Ge"}, {"frequency_cm-1": 214, "symmetry": "A1g", "allowed_in": "Raman", "gruneisen_parameter": 1.95, "slope_cm-1_per_GPa": 3.2, "kinetic_energy_and_motion": "Ti 98%; stretches Ti–Ge"}, {"frequency_cm-1": 215, "symmetry": "B1g", "allowed_in": "Raman", "gruneisen_parameter": 1.49, "slope_cm-1_per_GPa": 2.5, "kinetic_energy_and_motion": "Ti 97%; stretches Ti–Ge"}, {"frequency_cm-1": 222, "symmetry": "Eu", "allowed_in": "infrared", "gruneisen_parameter": 1.61, "slope_cm-1_per_GPa": 2.8, "kinetic_energy_and_motion": "Ti 99%; stretches Ti–Ge"}, {"frequency_cm-1": 235, "symmetry": "Eg", "allowed_in": "Raman", "gruneisen_parameter": 1.77, "slope_cm-1_per_GPa": 3.2, "kinetic_energy_and_motion": "Ti 60%, Ge 31%; stretches Ti–Ge"}, {"frequency_cm-1": 239, "symmetry": "Eu", "allowed_in": "infrared", "gruneisen_parameter": 1.83, "slope_cm-1_per_GPa": 3.4, "kinetic_energy_and_motion": "Ti 92%"}, {"frequency_cm-1": 243, "symmetry": "Eg", "allowed_in": "Raman", "gruneisen_parameter": 1.44, "slope_cm-1_per_GPa": 2.7, "kinetic_energy_and_motion": "Ti 80%, Ge 19%; stretches Ti–Ge"}, {"frequency_cm-1": 248, "symmetry": "A2g", "allowed_in": "neither Raman nor infrared", "gruneisen_parameter": 1.53, "slope_cm-1_per_GPa": 3.0, "kinetic_energy_and_motion": "Ti 93%"}, {"frequency_cm-1": 258, "symmetry": "B2g", "allowed_in": "Raman", "gruneisen_parameter": 1.8, "slope_cm-1_per_GPa": 3.6, "kinetic_energy_and_motion": "Ti 92%"}, {"frequency_cm-1": 259, "symmetry": "Eu", "allowed_in": "infrared", "gruneisen_parameter": 1.62, "slope_cm-1_per_GPa": 3.3, "kinetic_energy_and_motion": "Ti 78%, Sb 21%"}, {"frequency_cm-1": 261, "symmetry": "Eu", "allowed_in": "infrared", "gruneisen_parameter": 1.54, "slope_cm-1_per_GPa": 3.1, "kinetic_energy_and_motion": "Ti 55%, Ge 36%; stretches Ti–Ge"}, {"frequency_cm-1": 280, "symmetry": "A1g", "allowed_in": "Raman", "gruneisen_parameter": 1.75, "slope_cm-1_per_GPa": 3.8, "kinetic_energy_and_motion": "Ti 78%, Sb 22%"}, {"frequency_cm-1": 283, "symmetry": "Eu", "allowed_in": "infrared", "gruneisen_parameter": 1.67, "slope_cm-1_per_GPa": 3.7, "kinetic_energy_and_motion": "Ti 70%, Sb 25%"}, {"frequency_cm-1": 291, "symmetry": "B1g", "allowed_in": "Raman", "gruneisen_parameter": 1.6, "slope_cm-1_per_GPa": 3.6, "kinetic_energy_and_motion": "Ti 77%, Sb 23%"}, {"frequency_cm-1": 294, "symmetry": "A2g", "allowed_in": "neither Raman nor infrared", "gruneisen_parameter": 1.64, "slope_cm-1_per_GPa": 3.8, "kinetic_energy_and_motion": "Ge 69%, Ti 31%; stretches Ti–Ge and Ge–Ge"}, {"frequency_cm-1": 340, "symmetry": "B2g", "allowed_in": "Raman", "gruneisen_parameter": 1.47, "slope_cm-1_per_GPa": 3.9, "kinetic_energy_and_motion": "Ti 95%"}], "bulk_modulus_GPa": 128, "percent_change_of_axes_for_1_percent_of_volume": {"a": 0.29, "c": 0.41}}, "structure": {"cell": {"a": 10.413, "c": 5.177}, "sites": [["Ti", "4b", 0, 0.5, 0.25], ["Ti", "16k", 0.0736, 0.214, 0], ["Ge", "4a", 0, 0, 0.25], ["Sb", "8h", 0.1639, 0.6639, 0]], "relaxed_in": "r²SCAN", "starting_structure": "a calculated one from the Materials Cloud three-dimensional crystals database, as copied in the data set Massive Atomic Diversity"}, "ground_state": {"method": "r²SCAN", "program": "dft", "energy_above_hull_meV_per_atom": 0, "magnetic_order": "none"}, "notes_on_the_results": {"notes": ["If it's really a metal, free electrons largely hide the infrared lines.", "A separate calculation of its harmonic spectrum, by frozen waves, found no imaginary mode at its own wavevectors."]}, "run_times": {"this_property": ["r²SCAN relaxation in a fixed cell, 5 runs (16 atoms, 320 k-points): from 15 s (1 step) to 27 s (4 steps) on 16 vCPUs (AMD EPYC), summing to 1.7 min.", "r²SCAN DFPT Γ-point phonons with their ground state, 3 runs (16 atoms, 320 k-points): 33 to 39 min each on 16 vCPUs (AMD EPYC), summing to 1.8 h.", "Together these used 30 vCPU-hours."]}}